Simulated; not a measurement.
{"formula": "CsCuSeBr6", "space_group": "C2", "property": "effective masses", "method": {"name": "r²SCAN+rVV10 without spin–orbit coupling or phonons, as the bare bands' conductivity masses, averaged over each edge's carriers at 300 K", "program": "The DFT code and BoltzTraP2 26.3.1"}, "notes": ["A carrier's mass is the harmonic mean over directions.", "The distance to the next band is the least at one k-point, among the states within 0.1 eV of the edge.", "A density-of-states mass gives the effective density of states at 300 K, and can lie under the conductivity mass where a band isn't parabolic.", "Values are capped at 50 mₑ. A heavier mass is only rough, and the interpolation's noise can make it far too light.", "Coordinates of k are in the reciprocal axes of the conventional cell.", "The remaining notes are on the crystal's structure and ground state.", "r²SCAN binds monovalent Cu in halides too weakly against divalent Cu and the metal, by 0.3 to 0.5 eV for each Cu atom in our tests against measurement. So it makes the real CuCl, CuBr and CuI unstable, and halides with less Cu too stable.", "r²SCAN+rVV10 puts Cu's and Ag's filled d levels too high, so such a compound's gap is typically 1 to 2 eV too narrow, and can close."], "caution": "Some of these results are doubtful; see the notes after them.", "values": {"electron_mass_mₑ": 4.9, "electron_masses_by_direction_mₑ": {"at 19° from [10−1]": 2.4, "along b": 8.8, "at 14° from [101]": 13}, "electron_density_of_states_mass_mₑ": 8.4, "effective_density_of_conduction_states_at_300_K_per_cm3": 6.1e+20, "conduction_bottom_at": "near k = (0.27, 0, 0.12)", "distance_to_the_next_conduction_band_eV": 0.11, "hole_mass_mₑ": 16, "hole_masses_by_direction_mₑ": {"along b": 8.4, "at 19° from [10−1]": 18, "at 14° from [101]": "over 50"}, "hole_density_of_states_mass_mₑ": 11, "effective_density_of_valence_states_at_300_K_per_cm3": 9.2e+20, "valence_top_at": "zone-boundary point k = (0, 1, 0)", "distance_to_the_next_valence_band_eV": 0.13}, "structure": {"cell": {"a": 6.634, "b": 12.946, "c": 7.276, "beta": 97.71}, "sites": [["Cs", "2a", 0, 0, 0], ["Cu", "2b", 0, 0.4195, 0.5], ["Se", "2b", 0, 0.7079, 0.5], ["Br", "4c", 0.1697, 0.5477, 0.3343], ["Br", "4c", 0.2358, 0.823, 0.326], ["Br", "4c", 0.2376, 0.2273, 0.2096]], "relaxed_in": "r²SCAN+rVV10", "starting_structure": "a calculated one from the Alexandria database"}, "ground_state": {"method": "r²SCAN+rVV10", "program": "dft", "energy_above_hull_meV_per_atom": 135, "magnetic_order": "none"}, "notes_on_the_results": {"notes": ["Holes, whose edge lies at the zone-boundary point k = (0, 1, 0): 8.36 mₑ along b, 17.9 at 19° from [10−1] and 57 at 14° from [101], with a harmonic mean of 15.5. Their density-of-states mass, with all bands and valleys, is 11.1 mₑ. At the edge's own wavevector, the next band lies 0.34 eV lower. Among the states within 0.1 eV of the edge, that vertical distance falls to about 0.13 eV.", "HSE06 puts the valence top near k = (0.24, 1, 0.24), so the holes' masses may differ from these.", "The gap of these bands, 0.95 eV, is well under HSE06's with spin–orbit coupling, 1.77, so their edges may be other states than the real ones, or have other shapes."], "on_the_method": {"known_error": "We have no test on bands as narrow as its electrons' and holes', whose masses depend strongly on the functional, and whose real carriers often hop as small polarons."}}, "run_times": {"this_property": ["r²SCAN+rVV10 single point with band energies, 5 runs (9 atoms, 80 k-points): from 18 s (bands at 64 k-points) to 49 s (bands at 320 k-points) on 16 vCPUs (Intel Xeon), summing to 2.3 min.", "r²SCAN+rVV10 single point with band energies (9 atoms, 80 k-points, bands at 2 k-points): 25 s on 4 vCPUs (Intel Xeon).", "BoltzTraP2, band interpolation and Boltzmann transport (9 atoms, 5 bands, 527 irreducible k-points): 7 s on 4 vCPUs (Intel Xeon).", "Together these used 39 vCPU-minutes."]}}